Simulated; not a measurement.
{"material": "amorphous Mg₀.₈Ti₀.₂O₀.₈₇N₀.₂₂ on GaSb", "family": "amorphous insulators on silicon, germanium and other cubic channels", "design": {"channel": "GaSb", "host": "Mg", "guest": "Ti", "share": 0.2, "nitrogen": 0.2}, "what": "one periodic stack of amorphous Mg₀.₈Ti₀.₂O₀.₈₇N₀.₂₂ and GaSb(001), with two interfaces", "formula": "Ga48Mg73Ti18N22O88Sb40", "method": "A stack is periodic, with two abrupt interfaces on GaSb(001), and has no native oxide, interlayer, hydrogen or fixed charge. Both of the channel's faces end in Ga. The insulator has just enough extra anions to take the electrons of the faces' cut bonds. The insulator was melted and quenched between the faces by the learned potential PET-MAD, with every mass set to 25 u, under restraints that keep the channel whole, its back bonds free of anions, the anions apart and the film unpolarised. Then r²SCAN relaxed it for up to about eight steps at one k-point, with the channel's inner planes held, and lined up the two sides by the potentials at their atoms. The insulator's edges are medians over 6 cells of the glass alone, which PET-MAD quenched and r²SCAN relaxed. They are from PBE0 with 1/ε∞ of exact exchange, in one snapshot of PET-MAD's zero-point and 300 K vibrations. The channel's edges are HSE06's at r²SCAN's lattice, with the valence edge raised as spin–orbit coupling raises r²SCAN's. The code is our DFT code, but for the channel's lattice and spin–orbit shift and the glass's ε∞, which are VASP's.", "check_against_measurements": {"summary": "This method failed its check, against internal photoemission from one group on 12 channels and photoemission from seven groups on silicon. Between channels, a change in the insulator's conduction edge over the channel's valence edge was 0.68 eV off (root mean square), where 0.5 was allowed and predicting no change gives 0.70. A change of insulator was 0.69 eV off for electrons, against 0.64, and 0.87 for holes, against 0.92. Without silica, both were about twice as far off as predicting no change. Against internal photoemission, the conduction edges of insulators other than silica lay 0.5 eV too low on silicon, on average, and 0.5 eV too high on germanium. Barriers for holes were 0.7 eV too high on average, and Al₂O₃'s and HfO₂'s on silicon 0.9 to 2.3 eV too high. Nine of the alloy channels weren't compared, SiGe among them. The channel's gap, which the barrier for electrons subtracts, is unchecked, as are the density, the permittivity and the bonds.", "properties": {}}, "caveats": ["The potential feels no long-range field, and it sets where the ions near the interface end up, and so the interface's dipole. Melting eight pairs again in r²SCAN moved their mean barriers by up to 0.7 eV, and the standard errors leave that out.", "A stack has a gap if r²SCAN gives it over 0.3 eV at its one k-point. The others are averaged in, and the mean is unsound if they are the majority.", "By our own rule, a cell is partly crystallised if its cations' strongest Bragg peak is over half a perfect crystal's. Glassy ones have 0.15 to 0.4 of it, and some lie between.", "The hybrid's gaps of these glasses can miss those of real films by about 2 eV either way. Silica's is 9.9 eV against a measured 8.9 (Afanas'ev and Stesmans, 2000)."], "this_stack": {"electron_barrier_ev": 2.011, "hole_barrier_ev": 2.295, "r2scan_gap_at_one_k_point_ev": 0.974}, "mean_of_all_stacks": {"electron_barrier_ev": 1.686, "hole_barrier_ev": 2.619, "percent_with_a_gap": 100.0}, "partly_crystallised": false, "strongest_bragg_peak_of_the_cations": 0.156, "mean_atom_of_the_channel_faces": {"bonds_to_insulator_anions": 1.812, "bonds_to_insulator_cations": 0.375, "bonds_along_the_face": 0.0, "share_with_under_four_bonds": 0.25}, "largest_force_left_ev_angstrom": 0.108, "quench_ps": 13.8, "structure_from_learned_potential": {"lattice_angstrom": [[12.272, 0.0, 0.0], [0.0, 12.272, 0.0], [0.0, 0.0, 35.142]], "sites_fractional": [["Ga", 0.9675, 0.9659, 0.4209], ["Ga", 0.2821, 0.3148, 0.4546], ["Ga", 0.0067, 0.5237, 0.4469], ["Ga", 0.2082, 0.7124, 0.4406], ["Ga", 0.5384, 0.0474, 0.4309], ["Ga", 0.7059, 0.2252, 0.4366], ["Ga", 0.5068, 0.5003, 0.4365], ["Ga", 0.8014, 0.7642, 0.4339], ["Sb", 0.1254, 0.379, 0.4027], ["Sb", 0.3668, 0.1407, 0.4], ["Sb", 0.1348, 0.868, 0.3928], ["Sb", 0.3706, 0.6265, 0.3958], ["Sb", 0.619, 0.3725, 0.3908], ["Sb", 0.8664, 0.1318, 0.3927], ["Sb", 0.6305, 0.8723, 0.3968], ["Sb", 0.8868, 0.6167, 0.391], ["Ga", 0.006, 0.2538, 0.3523], ["Ga", 0.2597, 0.0076, 0.3511], ["Ga", 0.0027, 0.7504, 0.3479], ["Ga", 0.2455, 0.4979, 0.3523], ["Ga", 0.4931, 0.2459, 0.3495], ["Ga", 0.749, 0.9983, 0.3494], ["Ga", 0.4977, 0.7506, 0.3514], ["Ga", 0.748, 0.4966, 0.3491], ["Sb", 0.125, 0.125, 0.3056], ["Sb", 0.375, 0.375, 0.3056], ["Sb", 0.125, 0.625, 0.3056], ["Sb", 0.375, 0.875, 0.3056], ["Sb", 0.625, 0.125, 0.3056], ["Sb", 0.875, 0.375, 0.3056], ["Sb", 0.625, 0.625, 0.3056], ["Sb", 0.875, 0.875, 0.3056], ["Ga", 0.0, 0.0, 0.2619], ["Ga", 0.25, 0.25, 0.2619], ["Ga", 0.0, 0.5, 0.2619], ["Ga", 0.25, 0.75, 0.2619], ["Ga", 0.5, 0.0, 0.2619], ["Ga", 0.75, 0.25, 0.2619], ["Ga", 0.5, 0.5, 0.2619], ["Ga", 0.75, 0.75, 0.2619], ["Sb", 0.125, 0.375, 0.2183], ["Sb", 0.375, 0.125, 0.2183], ["Sb", 0.125, 0.875, 0.2183], ["Sb", 0.375, 0.625, 0.2183], ["Sb", 0.625, 0.375, 0.2183], ["Sb", 0.875, 0.125, 0.2183], ["Sb", 0.625, 0.875, 0.2183], ["Sb", 0.875, 0.625, 0.2183], ["Ga", 0.0, 0.25, 0.1746], ["Ga", 0.25, 0.0, 0.1746], ["Ga", 0.0, 0.75, 0.1746], ["Ga", 0.25, 0.5, 0.1746], ["Ga", 0.5, 0.25, 0.1746], ["Ga", 0.75, 0.0, 0.1746], ["Ga", 0.5, 0.75, 0.1746], ["Ga", 0.75, 0.5, 0.1746], ["Sb", 0.125, 0.125, 0.131], ["Sb", 0.375, 0.375, 0.131], ["Sb", 0.125, 0.625, 0.131], ["Sb", 0.375, 0.875, 0.131], ["Sb", 0.625, 0.125, 0.131], ["Sb", 0.875, 0.375, 0.131], ["Sb", 0.625, 0.625, 0.131], ["Sb", 0.875, 0.875, 0.131], ["Ga", 0.9982, 0.9995, 0.0864], ["Ga", 0.2511, 0.253, 0.0858], ["Ga", 0.008, 0.4935, 0.0882], ["Ga", 0.2399, 0.7627, 0.0865], ["Ga", 0.4962, 1.0, 0.0875], ["Ga", 0.7491, 0.2486, 0.0863], ["Ga", 0.5091, 0.49, 0.0882], ["Ga", 0.7603, 0.743, 0.0866], ["Sb", 0.1433, 0.3921, 0.0404], ["Sb", 0.3649, 0.1154, 0.0413], ["Sb", 0.103, 0.8671, 0.0387], ["Sb", 0.3836, 0.6319, 0.0516], ["Sb", 0.6098, 0.3549, 0.0409], ["Sb", 0.8915, 0.1415, 0.0446], ["Sb", 0.6363, 0.8825, 0.045], ["Sb", 0.8855, 0.6087, 0.0428], ["Ga", 0.0105, 0.2926, 0.9915], ["Ga", 0.1931, 0.0306, 0.9999], ["Ga", 0.0447, 0.669, 0.9919], ["Ga", 0.265, 0.5536, 0.9978], ["Ga", 0.5169, 0.1858, 0.993], ["Ga", 0.7453, 0.0296, 0.0058], ["Ga", 0.5236, 0.735, 0.0106], ["Ga", 0.7694, 0.4521, 0.0051], ["Mg", 0.9757, 0.3111, 0.8146], ["O", 0.8966, 0.1895, 0.7022], ["Ti", 0.4743, 0.8575, 0.6377], ["N", 0.3359, 0.8005, 0.6513], ["O", 0.0379, 0.8727, 0.531], ["Mg", 0.8735, 0.2709, 0.8808], ["O", 0.9676, 0.3025, 0.759], ["Mg", 0.8276, 0.1897, 0.7643], ["Ti", 0.3731, 0.6598, 0.7721], ["Mg", 0.0179, 0.8382, 0.6645], ["N", 0.1142, 0.9501, 0.6257], ["N", 0.912, 0.4295, 0.6805], ["Mg", 0.7838, 0.2087, 0.9529], ["Mg", 0.2408, 0.8443, 0.6072], ["O", 0.2868, 0.3511, 0.6055], ["N", 0.9252, 0.1484, 0.9224], ["Ti", 0.4536, 0.9051, 0.8978], ["N", 0.2744, 0.1126, 0.6264], ["Mg", 0.4171, 0.2905, 0.5797], ["Mg", 0.5747, 0.2753, 0.7327], ["Mg", 0.9363, 0.7342, 0.9176], ["Mg", 0.2218, 0.8211, 0.9401], ["Mg", 0.1768, 0.2472, 0.6221], ["O", 0.2795, 0.2718, 0.8321], ["Mg", 0.4181, 0.1426, 0.6483], ["O", 0.7675, 0.9558, 0.5147], ["O", 0.3721, 0.7873, 0.9211], ["Mg", 0.7359, 0.5585, 0.8483], ["Mg", 0.4409, 0.6465, 0.5803], ["O", 0.396, 0.4119, 0.4609], ["O", 0.3232, 0.4925, 0.9532], ["Ti", 0.9762, 0.5253, 0.859], ["Mg", 0.1319, 0.3198, 0.5365], ["Mg", 0.6626, 0.8563, 0.4899], ["O", 0.5902, 0.1591, 0.8464], ["Mg", 0.8848, 0.8418, 0.5086], ["Mg", 0.2178, 0.602, 0.5161], ["O", 0.0825, 0.1192, 0.977], ["Mg", 0.6327, 0.0023, 0.8508], ["Mg", 0.451, 0.4726, 0.5091], ["Mg", 0.358, 0.4149, 0.6508], ["Ti", 0.6821, 0.6418, 0.9385], ["O", 0.7941, 0.3017, 0.4684], ["O", 0.833, 0.814, 0.5652], ["Mg", 0.2378, 0.4993, 0.5941], ["Mg", 0.2728, 0.1155, 0.8412], ["O", 0.8874, 0.0316, 0.5859], ["O", 0.374, 0.6028, 0.5303], ["Mg", 0.9738, 0.9093, 0.7814], ["O", 0.6699, 0.2068, 0.7705], ["Mg", 0.3696, 0.3451, 0.9345], ["O", 0.3983, 0.5871, 0.8768], ["Ti", 0.9614, 0.0334, 0.9505], ["Ti", 0.041, 0.7184, 0.7403], ["Mg", 0.8464, 0.6896, 0.6021], ["O", 0.1155, 0.5295, 0.6309], ["O", 0.1173, 0.4968, 0.879], ["Mg", 0.9095, 0.4634, 0.9409], ["Mg", 0.7323, 0.57, 0.4922], ["Mg", 0.0647, 0.6434, 0.5958], ["Ti", 0.5191, 0.4921, 0.8726], ["Mg", 0.4886, 0.9181, 0.5484], ["O", 0.6151, 0.0168, 0.5596], ["Mg", 0.8687, 0.0485, 0.8298], ["Mg", 0.3739, 0.3367, 0.7963], ["Mg", 0.1829, 0.3503, 0.8649], ["O", 0.7752, 0.6694, 0.6522], ["O", 0.2482, 0.2547, 0.9148], ["N", 0.0816, 0.5736, 0.7374], ["O", 0.7013, 0.8011, 0.7329], ["Mg", 0.7501, 0.2711, 0.5949], ["Ti", 0.1837, 0.0502, 0.6603], ["Mg", 0.8258, 0.0456, 0.6407], ["Mg", 0.2182, 0.4683, 0.7429], ["Mg", 0.4102, 0.9106, 0.8061], ["O", 0.1401, 0.4931, 0.5477], ["O", 0.1951, 0.835, 0.8735], ["N", 0.1866, 0.6645, 0.971], ["Mg", 0.5614, 0.2207, 0.8976], ["O", 0.3102, 0.7536, 0.8082], ["O", 0.0125, 0.9419, 0.8357], ["Mg", 0.6238, 0.6324, 0.6442], ["O", 0.4946, 0.0009, 0.6454], ["Mg", 0.78, 0.8143, 0.6815], ["O", 0.9329, 0.7552, 0.7826], ["N", 0.3859, 0.0419, 0.8854], ["O", 0.803, 0.5547, 0.7379], ["O", 0.2476, 0.766, 0.4896], ["O", 0.7828, 0.212, 0.5444], ["O", 0.9084, 0.5142, 0.4863], ["O", 0.8157, 0.9829, 0.9615], ["N", 0.0205, 0.8999, 0.9249], ["Mg", 0.4625, 0.6951, 0.4941], ["Mg", 0.0817, 0.2208, 0.9147], ["Mg", 0.947, 0.1968, 0.5719], ["Mg", 0.414, 0.6269, 0.9319], ["N", 0.8536, 0.0175, 0.7705], ["Mg", 0.1858, 0.0584, 0.5814], ["Ti", 0.1802, 0.8341, 0.5304], ["O", 0.7826, 0.9344, 0.8583], ["Mg", 0.8592, 0.7835, 0.836], ["O", 0.0702, 0.0958, 0.742], ["Mg", 0.8727, 0.5931, 0.6881], ["Ti", 0.0642, 0.2312, 0.7226], ["Mg", 0.6806, 0.4772, 0.7141], ["O", 0.4613, 0.8115, 0.5875], ["Mg", 0.9888, 0.8946, 0.5877], ["O", 0.597, 0.6051, 0.5895], ["Mg", 0.9233, 0.0386, 0.7183], ["O", 0.1842, 0.7268, 0.5674], ["N", 0.7433, 0.4528, 0.5369], ["O", 0.7662, 0.7327, 0.4846], ["O", 0.5453, 0.6754, 0.9644], ["Mg", 0.3379, 0.2307, 0.7225], ["O", 0.6569, 0.1374, 0.9822], ["O", 0.716, 0.2671, 0.9081], ["O", 0.9399, 0.6741, 0.8657], ["Ti", 0.304, 0.1052, 0.9216], ["O", 0.2615, 0.9353, 0.5553], ["O", 0.8415, 0.2175, 0.8267], ["Ti", 0.6277, 0.4672, 0.5715], ["Mg", 0.704, 0.4246, 0.9113], ["O", 0.2694, 0.9915, 0.8045], ["N", 0.4461, 0.2972, 0.6846], ["O", 0.7785, 0.755, 0.9274], ["Mg", 0.7063, 0.9404, 0.7627], ["Mg", 0.6066, 0.071, 0.6136], ["O", 0.9304, 0.5615, 0.585], ["N", 0.5717, 0.9502, 0.7974], ["Ti", 0.0924, 0.9434, 0.881], ["O", 0.9308, 0.737, 0.7048], ["O", 0.525, 0.6731, 0.7801], ["Mg", 0.5447, 0.5139, 0.789], ["O", 0.9619, 0.4742, 0.8104], ["Mg", 0.6908, 0.0995, 0.516], ["Ti", 0.841, 0.3026, 0.6711], ["O", 0.6633, 0.3926, 0.6139], ["Mg", 0.1517, 0.5859, 0.6813], ["O", 0.5932, 0.9437, 0.9057], ["Mg", 0.9668, 0.4481, 0.6244], ["N", 0.6278, 0.5775, 0.895], ["O", 0.5141, 0.2047, 0.6096], ["O", 0.5017, 0.3999, 0.5539], ["O", 0.8611, 0.3378, 0.9816], ["N", 0.6103, 0.4387, 0.8339], ["Mg", 0.3347, 0.7287, 0.8636], ["O", 0.3699, 0.5614, 0.6208], ["O", 0.1089, 0.193, 0.6717], ["O", 0.9839, 0.7602, 0.6186], ["O", 0.5157, 0.8388, 0.5032], ["O", 0.715, 0.938, 0.6207], ["Mg", 0.6811, 0.2782, 0.8227], ["O", 0.9876, 0.6061, 0.947], ["O", 0.126, 0.6056, 0.4662], ["N", 0.3633, 0.5016, 0.7736], ["O", 0.4666, 0.8298, 0.8534], ["O", 0.1401, 0.7534, 0.6931], ["N", 0.7477, 0.5197, 0.9587], ["O", 0.0537, 0.3681, 0.9472], ["O", 0.4422, 0.1963, 0.9465], ["O", 0.6994, 0.3298, 0.6921], ["Mg", 0.1358, 0.52, 0.9335], ["O", 0.8895, 0.9418, 0.6769], ["N", 0.6259, 0.121, 0.4636], ["Mg", 0.5463, 0.121, 0.7919], ["Mg", 0.7501, 0.9081, 0.9146], ["O", 0.195, 0.3029, 0.7358], ["O", 0.8987, 0.2961, 0.6168], ["N", 0.2625, 0.985, 0.7031], ["O", 0.1162, 0.8546, 0.7633], ["O", 0.2431, 0.2803, 0.5017], ["O", 0.5652, 0.7724, 0.6651], ["Mg", 0.9747, 0.4973, 0.5374], ["O", 0.7229, 0.1693, 0.6369], ["Ti", 0.7648, 0.9455, 0.5715], ["O", 0.9046, 0.8665, 0.4519], ["Mg", 0.5946, 0.2885, 0.6505], ["O", 0.039, 0.2805, 0.8639], ["Mg", 0.5942, 0.781, 0.8154], ["O", 0.2978, 0.51, 0.693], ["Mg", 0.1939, 0.9992, 0.7544], ["Mg", 0.5559, 0.7274, 0.721], ["Mg", 0.3903, 0.6402, 0.6706], ["O", 0.5467, 0.5716, 0.6904], ["O", 0.2669, 0.9872, 0.9548], ["Mg", 0.4456, 0.4629, 0.7186], ["N", 0.5652, 0.5691, 0.4789], ["O", 0.1068, 0.1967, 0.5742], ["Mg", 0.9443, 0.4704, 0.752], ["O", 0.4375, 0.217, 0.7657], ["O", 0.7317, 0.6984, 0.8181], ["Mg", 0.1837, 0.8506, 0.8145], ["N", 0.8584, 0.4535, 0.8834], ["O", 0.9676, 0.3339, 0.5349], ["Mg", 0.7919, 0.6955, 0.7636], ["O", 0.1673, 0.0755, 0.8886], ["N", 0.3745, 0.7327, 0.7256], ["O", 0.5729, 0.4241, 0.748], ["Ti", 0.2752, 0.8299, 0.6986], ["Ti", 0.8239, 0.3387, 0.5158], ["O", 0.5021, 0.3743, 0.9047]]}, "structure_after_r2scan": {"lattice_angstrom": [[12.272, 0.0, 0.0], [0.0, 12.272, 0.0], [0.0, 0.0, 35.142]], "sites_fractional": [["Ga", 0.9666, 0.9686, 0.4198], ["Ga", 0.2807, 0.3197, 0.4541], ["Ga", 0.0056, 0.5322, 0.4455], ["Ga", 0.2084, 0.7187, 0.4392], ["Ga", 0.5386, 0.0502, 0.4295], ["Ga", 0.7061, 0.2299, 0.4356], ["Ga", 0.506, 0.5038, 0.4343], ["Ga", 0.7961, 0.768, 0.4324], ["Sb", 0.1229, 0.3823, 0.403], ["Sb", 0.3665, 0.1423, 0.3993], ["Sb", 0.1337, 0.8713, 0.3916], ["Sb", 0.3685, 0.6298, 0.395], ["Sb", 0.6194, 0.375, 0.3897], ["Sb", 0.8663, 0.1345, 0.3923], ["Sb", 0.6293, 0.8755, 0.3955], ["Sb", 0.8847, 0.6213, 0.39], ["Ga", 0.0075, 0.2551, 0.3522], ["Ga", 0.2608, 0.0089, 0.3506], ["Ga", 0.0027, 0.7517, 0.3474], ["Ga", 0.2448, 0.4981, 0.3524], ["Ga", 0.4941, 0.2472, 0.3491], ["Ga", 0.7504, 0.9997, 0.349], ["Ga", 0.4975, 0.7511, 0.351], ["Ga", 0.7492, 0.4977, 0.3486], ["Sb", 0.125, 0.125, 0.3056], ["Sb", 0.375, 0.375, 0.3056], ["Sb", 0.125, 0.625, 0.3056], ["Sb", 0.375, 0.875, 0.3056], ["Sb", 0.625, 0.125, 0.3056], ["Sb", 0.875, 0.375, 0.3056], ["Sb", 0.625, 0.625, 0.3056], ["Sb", 0.875, 0.875, 0.3056], ["Ga", 0.0, 0.0, 0.2619], ["Ga", 0.25, 0.25, 0.2619], ["Ga", 0.0, 0.5, 0.2619], ["Ga", 0.25, 0.75, 0.2619], ["Ga", 0.5, 0.0, 0.2619], ["Ga", 0.75, 0.25, 0.2619], ["Ga", 0.5, 0.5, 0.2619], ["Ga", 0.75, 0.75, 0.2619], ["Sb", 0.125, 0.375, 0.2183], ["Sb", 0.375, 0.125, 0.2183], ["Sb", 0.125, 0.875, 0.2183], ["Sb", 0.375, 0.625, 0.2183], ["Sb", 0.625, 0.375, 0.2183], ["Sb", 0.875, 0.125, 0.2183], ["Sb", 0.625, 0.875, 0.2183], ["Sb", 0.875, 0.625, 0.2183], ["Ga", 0.0, 0.25, 0.1746], ["Ga", 0.25, 0.0, 0.1746], ["Ga", 0.0, 0.75, 0.1746], ["Ga", 0.25, 0.5, 0.1746], ["Ga", 0.5, 0.25, 0.1746], ["Ga", 0.75, 0.0, 0.1746], ["Ga", 0.5, 0.75, 0.1746], ["Ga", 0.75, 0.5, 0.1746], ["Sb", 0.125, 0.125, 0.131], ["Sb", 0.375, 0.375, 0.131], ["Sb", 0.125, 0.625, 0.131], ["Sb", 0.375, 0.875, 0.131], ["Sb", 0.625, 0.125, 0.131], ["Sb", 0.875, 0.375, 0.131], ["Sb", 0.625, 0.625, 0.131], ["Sb", 0.875, 0.875, 0.131], ["Ga", 0.9988, 0.9993, 0.0856], ["Ga", 0.2518, 0.2521, 0.0849], ["Ga", 0.0055, 0.4963, 0.0878], ["Ga", 0.2395, 0.7619, 0.0869], ["Ga", 0.4939, 0.0004, 0.0869], ["Ga", 0.7479, 0.2494, 0.086], ["Ga", 0.5067, 0.4912, 0.0878], ["Ga", 0.76, 0.7427, 0.0865], ["Sb", 0.1397, 0.393, 0.04], ["Sb", 0.3589, 0.11, 0.0395], ["Sb", 0.1005, 0.8593, 0.0384], ["Sb", 0.377, 0.6289, 0.0503], ["Sb", 0.6031, 0.3514, 0.0408], ["Sb", 0.8888, 0.141, 0.0428], ["Sb", 0.6338, 0.8805, 0.0447], ["Sb", 0.8795, 0.6072, 0.0414], ["Ga", 0.9931, 0.305, 0.9935], ["Ga", 0.1905, 0.0169, 0.9974], ["Ga", 0.0386, 0.6687, 0.9907], ["Ga", 0.2597, 0.5483, 0.9959], ["Ga", 0.511, 0.1822, 0.9914], ["Ga", 0.7398, 0.0258, 0.0045], ["Ga", 0.5156, 0.736, 0.0101], ["Ga", 0.7549, 0.4559, 0.0044], ["Mg", 0.9646, 0.3081, 0.8139], ["O", 0.8886, 0.1885, 0.6997], ["Ti", 0.4641, 0.8574, 0.6349], ["N", 0.3255, 0.7998, 0.6484], ["O", 0.0302, 0.8803, 0.5298], ["Mg", 0.8628, 0.2675, 0.8804], ["O", 0.9562, 0.2991, 0.758], ["Mg", 0.8155, 0.1874, 0.7645], ["Ti", 0.3623, 0.6576, 0.7699], ["Mg", 0.01, 0.8393, 0.6629], ["N", 0.1039, 0.9523, 0.6248], ["N", 0.9057, 0.4289, 0.6785], ["Mg", 0.7753, 0.2077, 0.9527], ["Mg", 0.2281, 0.8468, 0.6058], ["O", 0.2772, 0.3522, 0.6032], ["N", 0.9144, 0.1427, 0.922], ["Ti", 0.4421, 0.8992, 0.8964], ["N", 0.2634, 0.1139, 0.6259], ["Mg", 0.4072, 0.2945, 0.5765], ["Mg", 0.5633, 0.2739, 0.7314], ["Mg", 0.9243, 0.731, 0.9161], ["Mg", 0.2161, 0.812, 0.9382], ["Mg", 0.1678, 0.2488, 0.6211], ["O", 0.2651, 0.2685, 0.8309], ["Mg", 0.4085, 0.145, 0.646], ["O", 0.7627, 0.9592, 0.5126], ["O", 0.3628, 0.7779, 0.9185], ["Mg", 0.7246, 0.5568, 0.8481], ["Mg", 0.4345, 0.6475, 0.5778], ["O", 0.3971, 0.412, 0.4581], ["O", 0.3261, 0.4864, 0.9534], ["Ti", 0.9635, 0.5208, 0.8582], ["Mg", 0.1266, 0.3236, 0.5355], ["Mg", 0.6588, 0.8579, 0.4892], ["O", 0.5796, 0.1557, 0.8455], ["Mg", 0.8803, 0.8461, 0.5069], ["Mg", 0.2123, 0.6085, 0.5152], ["O", 0.0798, 0.0965, 0.9733], ["Mg", 0.6209, 0.9985, 0.8494], ["Mg", 0.4473, 0.476, 0.5064], ["Mg", 0.35, 0.4146, 0.6486], ["Ti", 0.6694, 0.6416, 0.9369], ["O", 0.7946, 0.3106, 0.4659], ["O", 0.8248, 0.8157, 0.5631], ["Mg", 0.2284, 0.5009, 0.5929], ["Mg", 0.2586, 0.1118, 0.84], ["O", 0.8781, 0.0337, 0.5847], ["O", 0.3703, 0.6079, 0.5267], ["Mg", 0.9621, 0.9059, 0.7801], ["O", 0.6578, 0.2052, 0.7694], ["Mg", 0.364, 0.3383, 0.9341], ["O", 0.3855, 0.5795, 0.8749], ["Ti", 0.9531, 0.0265, 0.9493], ["Ti", 0.0301, 0.7164, 0.7387], ["Mg", 0.8378, 0.6924, 0.6009], ["O", 0.1062, 0.5319, 0.6289], ["O", 0.1039, 0.4922, 0.8786], ["Mg", 0.8935, 0.4653, 0.9399], ["Mg", 0.7319, 0.5724, 0.4904], ["Mg", 0.0556, 0.6466, 0.5941], ["Ti", 0.5076, 0.4871, 0.8714], ["Mg", 0.4793, 0.9185, 0.5457], ["O", 0.6049, 0.0177, 0.5564], ["Mg", 0.8577, 0.0454, 0.8289], ["Mg", 0.3535, 0.3334, 0.7934], ["Mg", 0.1707, 0.3452, 0.8654], ["O", 0.7666, 0.6692, 0.6509], ["O", 0.2389, 0.2495, 0.9144], ["N", 0.0708, 0.5722, 0.7355], ["O", 0.6913, 0.7976, 0.7319], ["Mg", 0.7399, 0.2692, 0.5936], ["Ti", 0.1722, 0.0514, 0.6597], ["Mg", 0.8131, 0.0448, 0.6395], ["Mg", 0.2076, 0.4669, 0.7404], ["Mg", 0.3981, 0.9086, 0.8053], ["O", 0.134, 0.4961, 0.5455], ["O", 0.1849, 0.8287, 0.8715], ["N", 0.1791, 0.6573, 0.9687], ["Mg", 0.553, 0.2145, 0.8973], ["O", 0.2986, 0.7496, 0.8061], ["O", 0.0022, 0.938, 0.834], ["Mg", 0.6154, 0.6328, 0.6424], ["O", 0.4831, 0.0017, 0.6424], ["Mg", 0.7787, 0.8093, 0.6828], ["O", 0.9207, 0.7519, 0.7806], ["N", 0.374, 0.0352, 0.883], ["O", 0.7933, 0.5525, 0.7363], ["O", 0.2393, 0.7758, 0.4879], ["O", 0.7735, 0.2124, 0.5426], ["O", 0.9078, 0.5279, 0.4846], ["O", 0.8084, 0.9734, 0.9611], ["N", 0.0074, 0.8924, 0.9222], ["Mg", 0.4624, 0.6977, 0.4914], ["Mg", 0.0711, 0.2147, 0.9158], ["Mg", 0.9395, 0.1976, 0.5713], ["Mg", 0.4066, 0.6214, 0.9307], ["N", 0.8424, 0.0159, 0.7693], ["Mg", 0.1768, 0.0604, 0.5808], ["Ti", 0.1719, 0.8401, 0.5289], ["O", 0.7717, 0.9318, 0.857], ["Mg", 0.8472, 0.7804, 0.8351], ["O", 0.0609, 0.0931, 0.7385], ["Mg", 0.8639, 0.5905, 0.6869], ["Ti", 0.0531, 0.2307, 0.7209], ["Mg", 0.6699, 0.476, 0.7125], ["O", 0.4553, 0.8116, 0.5848], ["Mg", 0.9793, 0.8987, 0.5866], ["O", 0.5911, 0.6068, 0.587], ["Mg", 0.9127, 0.0383, 0.7172], ["O", 0.1741, 0.729, 0.5646], ["N", 0.737, 0.4536, 0.5345], ["O", 0.7626, 0.7363, 0.483], ["O", 0.5357, 0.6781, 0.9635], ["Mg", 0.3268, 0.2294, 0.72], ["O", 0.6513, 0.133, 0.9811], ["O", 0.7069, 0.2632, 0.9075], ["O", 0.9268, 0.6695, 0.8642], ["Ti", 0.293, 0.0968, 0.9197], ["O", 0.2542, 0.9389, 0.5546], ["O", 0.83, 0.2154, 0.8256], ["Ti", 0.6213, 0.4688, 0.5695], ["Mg", 0.6881, 0.4196, 0.911], ["O", 0.257, 0.9884, 0.8029], ["N", 0.4361, 0.296, 0.6822], ["O", 0.7666, 0.7523, 0.9247], ["Mg", 0.6949, 0.9381, 0.7617], ["Mg", 0.5945, 0.0716, 0.6103], ["O", 0.9217, 0.5638, 0.5833], ["N", 0.5599, 0.9477, 0.7959], ["Ti", 0.0821, 0.9369, 0.8794], ["O", 0.9219, 0.7354, 0.7026], ["O", 0.5132, 0.6699, 0.7784], ["Mg", 0.5307, 0.5096, 0.7876], ["O", 0.9507, 0.4705, 0.8094], ["Mg", 0.683, 0.0999, 0.5141], ["Ti", 0.8329, 0.3033, 0.6697], ["O", 0.6549, 0.3924, 0.6116], ["Mg", 0.1425, 0.5861, 0.6795], ["O", 0.5816, 0.939, 0.904], ["Mg", 0.9574, 0.4497, 0.6226], ["N", 0.6141, 0.5758, 0.8939], ["O", 0.5027, 0.2067, 0.6063], ["O", 0.4947, 0.4035, 0.5516], ["O", 0.8458, 0.3415, 0.9812], ["N", 0.599, 0.4366, 0.8326], ["Mg", 0.3244, 0.7224, 0.8618], ["O", 0.363, 0.5617, 0.618], ["O", 0.0992, 0.1969, 0.6701], ["O", 0.9753, 0.7635, 0.6166], ["O", 0.5097, 0.8439, 0.4996], ["O", 0.7029, 0.94, 0.6176], ["Mg", 0.6685, 0.2757, 0.822], ["O", 0.9757, 0.6054, 0.9465], ["O", 0.1291, 0.6087, 0.4632], ["N", 0.3517, 0.4993, 0.771], ["O", 0.4549, 0.8249, 0.8516], ["O", 0.1305, 0.7523, 0.6911], ["N", 0.733, 0.519, 0.9573], ["O", 0.0399, 0.367, 0.9477], ["O", 0.4378, 0.1897, 0.9446], ["O", 0.6913, 0.3298, 0.6899], ["Mg", 0.1183, 0.5186, 0.9329], ["O", 0.8785, 0.9412, 0.6756], ["N", 0.6231, 0.1276, 0.4617], ["Mg", 0.5337, 0.1191, 0.7908], ["Mg", 0.7392, 0.9059, 0.9134], ["O", 0.1853, 0.3026, 0.7346], ["O", 0.8877, 0.297, 0.6147], ["N", 0.2538, 0.9818, 0.7014], ["O", 0.1045, 0.8521, 0.7615], ["O", 0.2435, 0.2876, 0.5017], ["O", 0.5501, 0.7693, 0.663], ["Mg", 0.9675, 0.5001, 0.5357], ["O", 0.7096, 0.1678, 0.6348], ["Ti", 0.7561, 0.9465, 0.5694], ["O", 0.9014, 0.8689, 0.4496], ["Mg", 0.585, 0.2886, 0.6484], ["O", 0.0274, 0.2751, 0.8637], ["Mg", 0.5813, 0.7778, 0.8141], ["O", 0.2876, 0.509, 0.6901], ["Mg", 0.1825, 0.9961, 0.7524], ["Mg", 0.5454, 0.7267, 0.7192], ["Mg", 0.3831, 0.6398, 0.668], ["O", 0.5377, 0.5692, 0.6881], ["O", 0.2665, 0.9746, 0.9523], ["Mg", 0.4355, 0.4617, 0.7165], ["N", 0.5645, 0.5719, 0.4767], ["O", 0.099, 0.1989, 0.5725], ["Mg", 0.9341, 0.4679, 0.7511], ["O", 0.4245, 0.2154, 0.7639], ["O", 0.7193, 0.6955, 0.8173], ["Mg", 0.1728, 0.8468, 0.8126], ["N", 0.8456, 0.4507, 0.8824], ["O", 0.9609, 0.3365, 0.5328], ["Mg", 0.7792, 0.6906, 0.7633], ["O", 0.1565, 0.0697, 0.8876], ["N", 0.364, 0.7309, 0.7233], ["O", 0.5626, 0.4226, 0.7462], ["Ti", 0.266, 0.828, 0.696], ["Ti", 0.8164, 0.3371, 0.5149], ["O", 0.4979, 0.37, 0.9041]]}, "definitions": "The barrier for holes is the channel's valence edge less the insulator's, and that for electrons is the insulator's conduction edge less the channel's. By our own rule, the glass's valence edge passes over one filled level for every 20 anions, which in oxides usually puts it 0.2 to 0.7 eV under the highest, and with nitrogen can put it further. Its conduction edge passes over up to as many empty levels that are spread over fewer than ten atoms.", "run_times": ["r²SCAN and HSE06 on the channel's crystal in our DFT code (8 atoms): 64 s on 16 vCPUs (AMD EPYC).", "melt, quench and vibrations of the glass with PET-MAD, 6 runs (126 atoms): 1,205 to 3,466 s each on 4 vCPUs (AMD EPYC, Intel Xeon).", "r²SCAN relaxation of the glass in our DFT code, 6 runs (126 atoms): 212 to 1,013 s each on 16 vCPUs (AMD EPYC, Intel Xeon).", "levels of the glass in our DFT code, once with HSE06 and twice with dielectric-dependent PBE0, 6 runs (126 atoms): 487 to 698 s each on 16 vCPUs (AMD EPYC, Intel Xeon).", "melt and quench of the insulator on the channel with PET-MAD, 10 runs (289 atoms): 868 to 2,065 s each on 16 vCPUs (AMD EPYC, Intel Xeon).", "r²SCAN relaxation of the stack in our DFT code, 10 runs (289 atoms): 389 to 1,651 s each on 16 vCPUs (AMD EPYC, Intel Xeon)."]}